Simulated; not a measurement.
{"formula": "BaSi2", "space_group": "P4_332", "property": "band gap under pressure", "method": {"name": "r²SCAN, from cells of slightly less and more volume with the shape and atoms relaxed, at 0 K", "program": "dft", "known_error": "In our tests of r²SCAN on nine mostly stiff crystals without moments, the gap's dE/d ln V was on average 1.0 eV from the measured one and its dE/dP 7 meV per GPa, though a soft crystal's error per GPa can be many times that."}, "notes": ["The remaining notes are on the crystal's structure and ground state.", "A real form can lie above another if it is made at high pressure or temperature. DFT can also misrank two forms, as r²SCAN puts rutile above anatase, and hcp Co above bcc."], "caution": "Some of these results are doubtful; see the notes after them.", "structure": {"cell": {"a": 6.74}, "sites": [["Ba", "4a", 0.125, 0.125, 0.125], ["Si", "8c", 0.4178, 0.4178, 0.4178]], "relaxed_in": "r²SCAN", "starting_structure": "a calculated one from the Materials Project"}, "values": {"gap_slope_with_pressure_meV_per_GPa": -9.2, "gap_slope_with_log_volume_eV": 0.52, "least_direct_gap_slope_with_log_volume_eV": 0.52, "hydrostatic_bulk_modulus_GPa": 57.0}, "measured": ["Measured on BaSi2 (Pnma): bulk modulus 27.9 GPa.", "Measured on BaSi2 (Pnma): bulk modulus 27.94 GPa (powder, high-pressure X-ray diffraction)."], "ground_state": {"method": "r²SCAN", "program": "dft", "energy_above_hull_meV_per_atom": 21, "band_gap_eV": 0.18, "magnetic_order": "none"}, "notes_on_the_results": {"notes": ["With 1% less and more volume (steps of 0.01 in ln V), and the shape and atoms relaxed, the pressure changes by +0.58 and −0.56 GPa, which is a bulk modulus of 57.0 GPa.", "The r²SCAN gap changes by −6 meV when squeezed and by +5 meV when stretched, so dE/d ln V is 0.52 eV and dE/dP is −9.2 meV per GPa.", "The gap stays direct, so the least direct gap has nearly the same slope.", "A slope of under 1 eV in the volume is within the method's error, so even its sign is unsure.", "The remaining notes are on the crystal's structure and ground state.", "The crystal lies 21 meV per atom above another structure of this formula, one from the Materials Project in space group Pnma.", "In r²SCAN, a gap as narrow as this crystal's is often half the real one, or less."]}, "run_times": {"this_property": ["r²SCAN relaxation in a fixed cell, 3 runs (12 atoms, 128 k-points): from 12 s (1 step) to 16 s (2 steps) on 4 vCPUs (AMD EPYC), summing to 40 s.", "r²SCAN single point with band energies, 3 runs (12 atoms, 5×5×5 k-mesh, bands at 38 k-points): 16 to 17 s each on 4 vCPUs (AMD EPYC), summing to 49 s.", "Together these used 5.9 vCPU-minutes."]}}